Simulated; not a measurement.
{"formula": "Li4Sr3Ge2N6", "space_group": "C2/m", "property": "Seebeck coefficient against doping and temperature", "of": {"carriers": "holes"}, "method": {"name": "Boltzmann equation at a constant relaxation time, on r²SCAN's bands with spin–orbit coupling", "program": "The DFT code and BoltzTraP2 26.3.1", "known_error": "In our only tests with gaps over 1 eV in r²SCAN, on three oxides and TiCoSb, whose gaps reach 2.2 eV, it fell short of all 14 measured coefficients, typically by a third."}, "notes": ["BoltzTraP2 interpolated the bands from 378 k-points that symmetry leaves distinct, and misses further points near the edges by about 1 meV.", "Each mass is that of one parabolic band with as many holes and the same conductivity or Seebeck coefficient.", "The values without an axis are for grains of all orientations side by side. In so low a symmetry the axes are the conductivity's principal ones, which are found anew at each doping and temperature.", "While one sign of carrier conducts, the coefficient depends on how the relaxation time changes with energy, and not on its length. The second set of values has scattering in proportion to the density of states, which in doped crystals missed measurements by more, nearly always falling short, and sometimes had the wrong sign.", "The highest power factor is sought among the dopings of 10¹⁷ to 10²¹ per cm³ that give the coefficient the carriers' own sign, and leave the Fermi level within 0.5 eV of the gap.", "Doping only moves the Fermi level in the static crystal's bands, which is crude at 10²¹ per cm³. Phonon drag and polarons are left out, and whether the crystal can be so doped or so heated isn't calculated.", "The remaining notes are on the crystal's structure and ground state.", "The gap in r²SCAN is typically 20 to 30% too narrow, by our tests."], "structure": {"cell": {"a": 6.143, "b": 9.991, "c": 6.307, "beta": 91.36}, "sites": [["Li", "8j", 0.1371, 0.3207, 0.8811], ["Sr", "2a", 0, 0, 0], ["Sr", "4h", 0, 0.1901, 0.5], ["Ge", "4i", 0.388, 0, 0.6792], ["N", "4i", 0.3014, 0, 0.3694], ["N", "8j", 0.2039, 0.3441, 0.1982]], "relaxed_in": "r²SCAN", "starting_structure": "a measured one from the Crystallography Open Database"}, "values": {"net_doping_per_cm3": [1e+18, 1e+19, 1e+20, 1e+21], "seebeck_coefficient_microvolt_per_K": {"300 K": [607, 409, 214, 61], "600 K": [689, 491, 294, 121], "900 K": [745, 547, 350, 166]}, "seebeck_coefficient_with_scattering_by_density_of_states_microvolt_per_K": {"300 K": [572, 374, 183, 15], "600 K": [640, 441, 244, 55], "900 K": [684, 486, 288, 96]}, "seebeck_coefficient_by_axis_microvolt_per_K": {"best conducting": {"300 K": [606, 408, 214, 59], "600 K": [683, 485, 288, 109], "900 K": [731, 533, 336, 147]}, "second": {"300 K": [603, 405, 210, 46], "600 K": [673, 475, 278, 96], "900 K": [724, 526, 329, 143]}, "third": {"300 K": [660, 463, 274, 154], "600 K": [825, 627, 430, 241], "900 K": [864, 666, 467, 264]}}, "conductivity_over_relaxation_time_1e18_per_ohm_m_s": {"300 K": [0.026, 0.26, 2.6, 21], "600 K": [0.022, 0.22, 2.1, 18], "900 K": [0.017, 0.17, 1.7, 14]}, "conductivity_over_relaxation_time_by_axis_1e18_per_ohm_m_s": {"best conducting": {"300 K": [0.045, 0.45, 4.4, 36], "600 K": [0.037, 0.37, 3.6, 29], "900 K": [0.027, 0.27, 2.7, 22]}, "second": {"300 K": [0.031, 0.31, 3.1, 23], "600 K": [0.024, 0.24, 2.4, 17], "900 K": [0.017, 0.17, 1.7, 13]}, "third": {"300 K": [0.0023, 0.023, 0.24, 4.5], "600 K": [0.0043, 0.043, 0.45, 6.5], "900 K": [0.0061, 0.061, 0.62, 7.2]}}, "fermi_level_below_the_valence_band_top_eV": {"300 K": [-0.12, -0.06, 0.0, 0.13], "600 K": [-0.3, -0.18, -0.06, 0.1], "900 K": [-0.51, -0.33, -0.15, 0.06]}, "conductivity_mass_in_electron_masses": {"300 K": [1.1, 1.1, 1.1, 1.3], "600 K": [1.3, 1.3, 1.3, 1.6], "900 K": [1.7, 1.7, 1.7, 2.0]}, "seebeck_mass_in_electron_masses": {"300 K": [2.4, 2.4, 2.3, 2.1], "600 K": [2.3, 2.3, 2.3, 2.3], "900 K": [2.3, 2.3, 2.3, 2.4]}, "highest_power_factor_over_relaxation_time_1e10_W_per_m_K2_s": {"300 K": 13, "600 K": 27, "900 K": 39}, "doping_at_that_power_factor_per_cm3": {"300 K": 2e+20, "600 K": 5e+20, "900 K": 9e+20}, "seebeck_coefficient_at_that_power_factor_microvolt_per_K": {"300 K": 162, "600 K": 161, "900 K": 171}, "gap_of_these_bands_eV": 2.7}, "ground_state": {"method": "r²SCAN", "program": "dft", "energy_above_hull_meV_per_atom": 0, "magnetic_order": "none"}, "notes_on_the_results": {"notes": ["The bands have a gap of 2.70 eV, against a gap of 2.71 eV without spin–orbit coupling.", "Within 0.3 eV of their top, the valence bands have maxima at a point near k = (0.19, 1, 0.32) (2 valleys) and at the zone-boundary point k = (0, 1, 0) (one valley, 0.18 eV lower). Here k is in the reciprocal axes of the conventional cell. Valleys with a barrier of under 15 meV between them count as one."]}, "run_times": {"this_property": ["r²SCAN+SOC single point with band energies, 3 runs (15 atoms, 48 k-points): from 32 s (bands at 63 k-points) to 63 s (bands at 242 k-points) on 16 vCPUs (Intel Xeon), summing to 2.2 min.", "BoltzTraP2, band interpolation and Boltzmann transport (15 atoms, 10 bands, 378 irreducible k-points): 9 s on 4 vCPUs (AMD EPYC).", "BoltzTraP2, band interpolation and search for valleys (15 atoms, 10 bands, 378 irreducible k-points): 4 s on 4 vCPUs (AMD EPYC).", "Together these used 36 vCPU-minutes."]}}